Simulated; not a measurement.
{"formula": "Rb2KRhCl6", "space_group": "P-3m1", "property": "relaxed structure and formation energy", "method": {"name": "r²SCAN+rVV10", "program": "dft"}, "notes": ["A learned potential took the relaxation's first steps, and DFT finished it. No distortion of lower symmetry was looked for, except any that an order of spins or orbitals brings, so the crystal may be unstable against one.", "The hull is built from a list of measured and predicted phases of these elements, in the same method. Most of those were relaxed by a learned potential and then loosely by DFT, which in a few left the potential's cell as it was.", "In our tests the cohesive energies of 22 transition metals missed by 0.4 eV per atom on average, and a compound carries its elements' errors in proportion.", "The formation energy is relative to bcc Rb, bcc K, fcc Rh and Cl₂ molecules.", "Our list of phases has no other structure of this formula, so none was compared.", "In our tests on compounds of Rh, Ir, Pd, Pt or Au with oxygen or a halogen, the gap in r²SCAN+rVV10 was typically 30 to 50% narrower than HSE06's, which may itself be too wide."], "structure": {"cell": {"a": 6.979, "c": 7.449}, "sites": [["Rb", "2d", "1/3", "2/3", 0.3462], ["K", "1a", 0, 0, 0], ["Rh", "1b", 0, 0, 0.5], ["Cl", "6i", 0.1594, 0.8406, 0.684]], "relaxed_in": "r²SCAN+rVV10", "before_relaxation": {"source": "a calculated one, made by putting other elements into a structure from the Materials Project or the Crystallography Open Database and relaxing it with the learned potential PET-OMat", "space_group": "P-3m1", "cell": {"a": 7.261, "c": 7.619}, "sites": [["Rb", "2d", "1/3", "2/3", 0.3616], ["K", "1a", 0, 0, 0], ["Rh", "1b", 0, 0, 0.5], ["Cl", "6i", 0.1538, 0.8462, 0.6812]]}}, "values": {"formation_energy_eV_per_atom": -1.765, "energy_above_hull_meV_per_atom": 28, "cohesive_energy_eV_per_atom": 3.39, "band_gap_eV": 2.13, "gap_is_direct": true, "least_direct_gap_eV": 2.13, "density_g_per_cm3": 2.78, "volume_Å3_per_atom": 31.42, "magnetic_order": "none", "dimensions_of_bonding": 3, "is_polar": false, "nearest_neighbours_Å": {"Rh–Cl": 2.36, "K–Cl": 3.04, "Rb–Cl": 3.28}, "neighbours": {"Rb": "9 Cl (3 at 3.28 and 6 at 3.50 Å)", "K": "6 Cl at 3.04 Å", "Rh": "6 Cl at 2.36 Å [RhCl₆ octahedron]", "Cl": "1 Rh at 2.36 Å, 1 K at 3.04 Å and 3 Rb (1 at 3.28 and 2 at 3.50 Å)"}, "shortest_distances_of_other_pairs_Å": {"K–Rh": 3.72}, "lowest_mixture_of_other_formulas": [{"formula": "Rb3RhCl6", "space_group": "P2_1/c", "share_of_atoms": 0.667, "formation_energy_eV_per_atom": -1.797, "structure_is_by_analogy": true}, {"formula": "K3RhCl6", "space_group": "P2_1/c", "share_of_atoms": 0.333, "formation_energy_eV_per_atom": -1.784, "structure_is_from": "the Materials Project"}], "energy_above_that_mixture_meV_per_atom": 28}, "notes_on_the_results": {"notes": ["No moments survive from a start with parallel spins.", "The band gap is direct, at L."], "on_the_method": {"known_error": "On compounds with a large volume per atom in our tests, it missed measured formation enthalpies by 0.06 eV per atom and volumes by 1.7% on average. Its competing phases and elements may have used any of our builds. Put on one zero, their energies agreed within 0.13 meV per atom in nine of ten, but about one magnetic run in fifty ended in another state."}}, "run_times": {"relaxation_and_ground_state": ["The learned potential PET-MAD, first guess at the structure, which DFT may not use (10 atoms): 11 s on 4 vCPUs (Intel Xeon).", "r²SCAN+rVV10 single point, 2 runs (10 atoms): 14 s (36 k-points, spin-polarised) and 15 s (135 k-points) on 4 vCPUs (Intel Xeon).", "r²SCAN+rVV10 relaxation (10 atoms, 36 k-points, 5 steps): 28 s on 4 vCPUs (Intel Xeon).", "r²SCAN+rVV10 single point with band energies, 2 runs (10 atoms, 36 k-points): 14 s (bands at 40 k-points) and 14 s (bands at 18 k-points) on 4 vCPUs (Intel Xeon).", "Together these used 6.4 vCPU-minutes."]}}